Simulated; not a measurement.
{"formula": "CoAuSn2", "space_group": "P-3m1", "property": "relaxed structure and formation energy", "method": {"name": "r²SCAN", "program": "dft", "known_error": "On magnetic metals in our tests, it missed measured formation enthalpies by 0.08 eV per atom and volumes by 2% on average. Its competing phases and elements may have used any of our builds. Put on one zero, their energies agreed within 0.13 meV per atom in nine of ten, but about one magnetic run in fifty ended in another state."}, "notes": ["A learned potential took the relaxation's first steps, and DFT finished it. No distortion of lower symmetry was looked for, except any that an order of spins or orbitals brings, so the crystal may be unstable against one.", "The values with spin–orbit coupling rest on a further run, with no atom moved and the spins started along c. All the others leave it out.", "The hull is built from a list of measured and predicted phases of these elements, in the same method. Most of those were relaxed by a learned potential and then loosely by DFT, which in a few left the potential's cell as it was.", "In our tests the cohesive energies of 22 transition metals missed by 0.4 eV per atom on average, and a compound carries its elements' errors in proportion.", "The states at the Fermi level are averaged over about 0.1 eV.", "The formation energy is relative to ferromagnetic fcc Co (lower in r²SCAN than its usual form), fcc Au and grey Sn.", "Our list of phases has no other structure of this formula, so none was compared.", "r²SCAN puts the magnetic metals Cr, Fe and Co too low in energy beside many of their compounds, so one that has been made can seem unstable, most of all where that element is among its competing phases. In our tests, the formation energies of CoSb, Co₂P, Zr₂Co, HfCo₂, FeGe, FeSi and Cr₃Si lay about 0.1 to 0.2 eV per atom above measured ones, but those of Pt's alloys with Cr or Fe (CrPt₃, FePt, FePt₃ and Fe₃Pt) lay about as far below. r²SCAN puts grey tin, the reference for Sn, about 0.1 eV per atom too far below white tin, the metal (against the real difference in Mehl et al., arXiv:2010.07168). So a metal's formation energy can be about 0.1 eV too high for each Sn atom, as our fit to measured intermetallics also finds, with a wide scatter. That changes its energy above the hull only where elemental Sn is a competing phase."], "caution": "Some of these results are doubtful; see the notes after them.", "structure": {"cell": {"a": 4.088, "c": 5.353}, "sites": [["Co", "1a", 0, 0, 0], ["Au", "1b", 0, 0, 0.5], ["Sn", "2d", "1/3", "2/3", 0.2073]], "relaxed_in": "r²SCAN", "before_relaxation": {"source": "a calculated one, made by putting other elements into a structure from the Materials Project or the Crystallography Open Database and relaxing it with the learned potential PET-OMat", "space_group": "P-3m1", "cell": {"a": 4.133, "c": 5.374}, "sites": [["Co", "1a", 0, 0, 0], ["Au", "1b", 0, 0, 0.5], ["Sn", "2d", "1/3", "2/3", 0.2038]]}}, "values": {"formation_energy_eV_per_atom": -0.033, "energy_above_hull_meV_per_atom": 39, "cohesive_energy_eV_per_atom": 3.7, "band_gap_eV": 0.0, "states_at_fermi_level_per_eV_per_atom": 0.46, "unenhanced_sommerfeld_coefficient_mJ_per_K2_per_mol_of_atoms": 1.09, "density_g_per_cm3": 10.57, "volume_Å3_per_atom": 19.37, "magnetic_order": "antiferromagnetic", "kind_of_order_is_decided_in_this_method": true, "net_moment_μB_per_formula_unit": 0.0, "formation_energy_with_spin_orbit_eV_per_atom": -0.041, "band_gap_with_spin_orbit_eV": 0.0, "states_at_fermi_level_with_spin_orbit_per_eV_per_atom": 0.47, "dimensions_of_bonding": 3, "is_polar": false, "nearest_neighbours_Å": {"Co–Sn": 2.61, "Co–Au": 2.68}, "neighbours": {"Co": "6 Sn at 2.61 Å and 2 Au at 2.68 Å", "Au": "2 Co at 2.68 Å and 6 Sn at 2.83 Å", "Sn": "3 Co at 2.61 Å, 3 Au at 2.83 Å and 3 Sn at 3.24 Å"}, "lowest_mixture_of_other_formulas": [{"formula": "Au2Sn3", "space_group": "Pnma", "share_of_atoms": 0.625, "formation_energy_eV_per_atom": -0.115, "structure_is_from": "our own calculations"}, {"formula": "Co", "share_of_atoms": 0.25}, {"formula": "Sn", "share_of_atoms": 0.125}], "energy_above_that_mixture_meV_per_atom": 39}, "notes_on_the_results": {"notes": ["The relaxed crystal is itself among the listed phases, one built by analogy with a form of NiAuSn₂.", "Only some starts reach its moments, and DFT often gives such a metal moments that the real one lacks, so this one's may not be real.", "In its magnetic order, a distortion strains the crystal by up to 0.4%, which is averaged out in the structure that is given."]}, "run_times": {"relaxation_and_ground_state": ["r²SCAN single point, 9 runs: from 5 s (4 atoms, 525 k-points, light settings) to 14 s (8 atoms, 243 k-points, spin-polarised, light settings) on 4 vCPUs (AMD EPYC), summing to 71 s.", "r²SCAN single point, 4 runs (spin-polarised): from 12 s (8 atoms, 288 k-points, light settings) to 40 s (8 atoms, 1,664 k-points) on 16 vCPUs (AMD EPYC), summing to 93 s.", "r²SCAN relaxation, 2 runs (4 atoms, 486 k-points, 5 steps): 10 s each on 4 vCPUs (AMD EPYC).", "r²SCAN relaxation, 3 runs: from 16 s (4 atoms, 3,328 k-points, 5 steps) to 76 s (8 atoms, 1,664 k-points, spin-polarised, 5 steps) on 16 vCPUs (AMD EPYC), summing to 1.9 min.", "r²SCAN single point with band energies (8 atoms, 1,664 k-points, bands at 382 k-points, spin-polarised): 77 s on 16 vCPUs (Intel Xeon).", "r²SCAN single point with density of states (8 atoms, 120 k-points, 960-point k-mesh for the density of states, spin-polarised): 24 s on 16 vCPUs (AMD EPYC).", "r²SCAN+SOC single point with density of states (8 atoms, 120 k-points, 960-point k-mesh for the density of states): 57 s on 16 vCPUs (AMD EPYC).", "Together these used 1.7 vCPU-hours."]}}